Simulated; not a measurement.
{"material": "amorphous Ti₀.₇Si₀.₃O₂ on monolayer MoS₂", "family": "amorphous insulators on monolayer channels", "design": {"channel": "MoS2", "host": "Ti", "guest": "Si", "share": 0.3, "nitrogen": 0}, "what": "one periodic stack of amorphous Ti₀.₇Si₀.₃O₂ and monolayer MoS₂, with two interfaces", "formula": "Mo12Ti28H8O84S24Si12", "method": "A stack is periodic, with one perfect trigonal prismatic sheet of 12 formula units between the two faces of a film of the insulator. The film was melted and quenched alone by the learned potential PET-MAD, with every mass set to 25 u, and four hydrogens on each face, which extra anions balance (two H₂O in an oxide). Restraints kept it within 21 Å, the anions apart, and each hydrogen on an anion near its face. That potential, with D3's dispersion, laid the sheet on the film and set the stack's height. Then r²SCAN+rVV10 relaxed its atoms for up to about eight steps at Γ, and r²SCAN at one other k-point lined up the sheet and the film's middle by the potentials at their atoms. The insulator's edges are medians over 6 cells of the glass alone, which PET-MAD quenched and r²SCAN relaxed. They are from PBE0 with 1/ε∞ of exact exchange, in one snapshot of PET-MAD's zero-point and 300 K vibrations. The sheet is cut from the 2H crystal, as r²SCAN+rVV10 relaxes that. Its edges are the free sheet's in HSE06, each moved as spin–orbit coupling moves r²SCAN's. The code is our DFT code, but for the crystal, the spin–orbit shifts and the glass's ε∞, which are VASP's.", "check_against_measurements": {"summary": "This method failed its check, against 20 barriers for holes by photoemission on MoS₂ and WS₂ of one or more layers. A change of insulator was 1.31 eV off (root mean square), where 0.5 was allowed and predicting no change gives 1.28. The values were 1.0 eV off, and the worst, one each of TiO₂ and ZnO, 2.5 eV. Three changes of channel on silica were 0.95 eV off, against 0.57. Six conduction edges by internal photoemission were from 0.4 eV too low to 1.4 eV too high. These figures are from before hydrogen was tethered to the anions in the melt. The channel's gap, which the barrier for electrons subtracts, is unchecked, as are the density, the permittivity and the bonds.", "properties": {}}, "caveats": ["The barriers rest on the dipoles of the film's faces, which the potential and the assumed amount of hydrogen set, and the standard errors leave that out. The potential feels no long-range field, and nothing keeps a film unpolarised. So a stack's barriers are for the film's middle, between faces whose own can differ by 2 eV. An insulator that is grown on a sheet may meet it quite differently, and its screening of the sheet's gap isn't included.", "A stack has a gap if r²SCAN gives it over 0.3 eV at its one k-point. The others are averaged in, and the mean is unsound if they are the majority.", "By our own rule, a cell is partly crystallised if its cations' strongest Bragg peak is over half a perfect crystal's. Glassy ones have 0.15 to 0.4 of it, and some lie between.", "The hybrid's gaps of these glasses can miss those of real films by about 2 eV either way. Silica's is 9.9 eV against a measured 8.9 (Afanas'ev and Stesmans, 2000).", "The quick quench leaves defects in some films, such as molecules of water, or silicon with under four anions."], "against_photoemission": "This very pair wasn't compared. In the check's TiO₂ on monolayer MoS₂, the barrier for holes is within 0.1 eV of one group's measured value. In the check's TiO₂ on multilayer MoS₂, the barrier for holes is 2.49 eV above one group's measured value. Those two groups' measurements conflict by about 2.5 eV, once the calculated change with thickness is allowed for. This design may miss by another amount.", "this_stack": {"electron_barrier_ev": 1.113, "hole_barrier_ev": 2.702, "r2scan_gap_at_one_k_point_ev": 1.96}, "mean_of_all_stacks": {"electron_barrier_ev": 1.023, "hole_barrier_ev": 2.79, "percent_with_a_gap": 100.0}, "partly_crystallised": false, "strongest_bragg_peak_of_the_cations": 0.259, "closest_pair_across_without_hydrogen": {"atoms": "S–O", "angstrom": 3.11}, "hydrogens_on_no_anion": 0, "oxygens_with_two_or_more_hydrogens": 1, "silicons_with_under_four_anions": 0, "quench_ps": 14.4, "structure_from_learned_potential": {"lattice_angstrom": [[11.0, 0.0, 0.0], [-5.5, 9.526, 0.0], [0.0, 0.0, 25.965]], "sites_fractional": [["Mo", 0.1617, 0.6675, 0.0625], ["S", 0.8283, 0.3329, 0.0028], ["S", 0.8293, 0.3352, 0.1224], ["Mo", 0.328, 0.0017, 0.0631], ["S", 0.996, 0.6687, 0.0026], ["S", 0.9951, 0.6676, 0.1222], ["Mo", 0.1621, 0.1673, 0.0627], ["S", 0.8297, 0.835, 0.0027], ["S", 0.8285, 0.8336, 0.1224], ["Mo", 0.329, 0.5008, 0.062], ["S", 0.9957, 0.1673, 0.0028], ["S", 0.9962, 0.1682, 0.1224], ["Mo", 0.4955, 0.8338, 0.0626], ["S", 0.1621, 0.5012, 0.0025], ["S", 0.1626, 0.5014, 0.122], ["Mo", 0.4956, 0.3347, 0.0626], ["S", 0.1615, 0.0013, 0.0032], ["S", 0.1611, 0.0013, 0.1228], ["Mo", 0.6624, 0.6675, 0.0623], ["S", 0.3285, 0.3332, 0.0025], ["S", 0.3289, 0.3351, 0.1221], ["Mo", 0.8293, 0.0006, 0.0628], ["S", 0.4959, 0.6681, 0.0023], ["S", 0.4952, 0.6671, 0.122], ["Mo", 0.6627, 0.1675, 0.063], ["S", 0.3289, 0.8363, 0.0037], ["S", 0.3284, 0.834, 0.1225], ["Mo", 0.8288, 0.5008, 0.0622], ["S", 0.4961, 0.1679, 0.0035], ["S", 0.496, 0.1686, 0.1227], ["Mo", 0.9954, 0.8346, 0.0627], ["S", 0.6618, 0.5006, 0.0024], ["S", 0.6626, 0.5016, 0.1222], ["Mo", 0.9954, 0.334, 0.0625], ["S", 0.6627, 0.0008, 0.0032], ["S", 0.6618, 0.0001, 0.1226], ["Ti", 0.8642, 0.0798, 0.3204], ["Ti", 0.3976, 0.1722, 0.7086], ["Ti", 0.4318, 0.9781, 0.8778], ["Ti", 0.1797, 0.3607, 0.7275], ["O", 0.2025, 0.6635, 0.5121], ["O", 0.2708, 0.779, 0.6588], ["O", 0.3095, 0.4883, 0.8812], ["O", 0.1333, 0.9637, 0.3981], ["Ti", 0.488, 0.9336, 0.6502], ["Si", 0.9812, 0.3758, 0.5894], ["Si", 0.8936, 0.3633, 0.7508], ["O", 0.1546, 0.194, 0.4945], ["O", 0.5201, 0.421, 0.8533], ["Ti", 0.278, 0.6295, 0.8598], ["O", 0.5772, 0.3673, 0.3448], ["O", 0.5783, 0.483, 0.4471], ["O", 0.9512, 0.9342, 0.4807], ["Ti", 0.0386, 0.64, 0.5419], ["Ti", 0.1239, 0.8186, 0.6606], ["O", 0.2886, 0.0746, 0.5383], ["O", 0.35, 0.6765, 0.4206], ["O", 0.3136, 0.6891, 0.7926], ["O", 0.209, 0.1774, 0.8481], ["Ti", 0.5782, 0.5404, 0.5118], ["O", 0.242, 0.2419, 0.593], ["O", 0.3768, 0.7927, 0.8939], ["O", 0.1801, 0.4814, 0.3367], ["O", 0.5605, 0.6796, 0.8119], ["O", 0.4636, 0.2257, 0.6373], ["O", 0.918, 0.4596, 0.5584], ["Ti", 0.4607, 0.3976, 0.6297], ["O", 0.3099, 0.028, 0.9005], ["O", 0.8172, 0.1996, 0.7341], ["O", 0.4114, 0.9667, 0.8086], ["O", 0.5551, 0.3096, 0.741], ["Ti", 0.4673, 0.1726, 0.5649], ["O", 0.8521, 0.3757, 0.4394], ["Ti", 0.6026, 0.7336, 0.2981], ["O", 0.3478, 0.3519, 0.3072], ["O", 0.8952, 0.9903, 0.374], ["O", 0.8265, 0.1517, 0.2407], ["O", 0.6112, 0.1054, 0.894], ["O", 0.1872, 0.0056, 0.6639], ["O", 0.9303, 0.7592, 0.6952], ["Si", 0.4475, 0.2824, 0.3053], ["O", 0.517, 0.312, 0.2476], ["O", 0.1475, 0.7974, 0.7402], ["O", 0.4301, 0.0196, 0.7041], ["O", 0.2774, 0.1032, 0.7634], ["Ti", 0.6616, 0.5235, 0.3839], ["O", 0.0907, 0.5459, 0.8735], ["O", 0.1825, 0.4404, 0.4702], ["Ti", 0.5316, 0.8152, 0.5357], ["O", 0.7806, 0.7849, 0.6093], ["O", 0.0396, 0.1816, 0.2936], ["O", 0.2517, 0.8135, 0.3441], ["O", 0.6271, 0.4954, 0.67], ["O", 0.7703, 0.6987, 0.8819], ["Si", 0.9418, 0.5136, 0.85], ["O", 0.7252, 0.9177, 0.2896], ["O", 0.0305, 0.0184, 0.5776], ["O", 0.0955, 0.5915, 0.4169], ["O", 0.9432, 0.1983, 0.4541], ["O", 0.4563, 0.7775, 0.6034], ["O", 0.3368, 0.438, 0.7781], ["O", 0.6469, 0.6593, 0.3525], ["Ti", 0.2907, 0.9811, 0.3696], ["Ti", 0.3429, 0.8581, 0.7537], ["Ti", 0.2862, 0.6673, 0.3535], ["O", 0.6759, 0.9914, 0.6574], ["O", 0.0613, 0.429, 0.7427], ["O", 0.6269, 0.7204, 0.7105], ["O", 0.9503, 0.635, 0.4831], ["Si", 0.1448, 0.0964, 0.7929], ["Ti", 0.3071, 0.6087, 0.6338], ["O", 0.0932, 0.1922, 0.7635], ["Si", 0.2151, 0.5978, 0.4575], ["O", 0.6773, 0.0994, 0.4376], ["O", 0.0231, 0.2904, 0.549], ["O", 0.7511, 0.6773, 0.5218], ["Ti", 0.0334, 0.0416, 0.4206], ["O", 0.153, 0.2246, 0.3932], ["O", 0.0694, 0.2634, 0.6683], ["Ti", 0.6517, 0.5933, 0.8304], ["O", 0.4167, 0.0359, 0.4216], ["Si", 0.5303, 0.0579, 0.4651], ["O", 0.3045, 0.2843, 0.6864], ["Si", 0.0764, 0.2877, 0.4916], ["O", 0.4878, 0.6436, 0.5123], ["Si", 0.6866, 0.4582, 0.722], ["Si", 0.1754, 0.1248, 0.5471], ["O", 0.479, 0.8307, 0.7232], ["Ti", 0.98, 0.7629, 0.7668], ["Ti", 0.3388, 0.3718, 0.8415], ["Si", 0.8289, 0.2241, 0.4216], ["O", 0.9237, 0.0084, 0.6755], ["O", 0.3958, 0.5164, 0.6121], ["O", 0.7373, 0.5819, 0.768], ["Ti", 0.8467, 0.1358, 0.6738], ["O", 0.8705, 0.3793, 0.8117], ["O", 0.492, 0.0362, 0.5968], ["O", 0.7199, 0.9193, 0.5348], ["O", 0.8207, 0.4746, 0.8932], ["O", 0.0196, 0.931, 0.7947], ["O", 0.436, 0.7197, 0.3135], ["O", 0.8472, 0.2102, 0.3607], ["O", 0.5204, 0.386, 0.5607], ["O", 0.4756, 0.9101, 0.4954], ["O", 0.1259, 0.507, 0.6129], ["O", 0.9758, 0.6561, 0.8197], ["O", 0.8288, 0.445, 0.7172], ["O", 0.561, 0.182, 0.5062], ["Si", 0.9331, 0.5454, 0.4309], ["Ti", 0.1237, 0.135, 0.6477], ["Ti", 0.8517, 0.8671, 0.5394], ["O", 0.5989, 0.6399, 0.2402], ["O", 0.3607, 0.1175, 0.3199], ["Ti", 0.1802, 0.3155, 0.3338], ["O", 0.8485, 0.5803, 0.3891], ["O", 0.0563, 0.7568, 0.5956], ["O", 0.3175, 0.5552, 0.7], ["O", 0.86, 0.2657, 0.6267], ["Ti", 0.4706, 0.6691, 0.7474], ["Ti", 0.7953, 0.8117, 0.6733], ["H", 0.7718, 0.0606, 0.2245], ["H", 0.9199, 0.1878, 0.2269], ["H", 0.462, 0.2479, 0.2208], ["H", 0.5617, 0.5398, 0.2375], ["H", 0.6578, 0.2066, 0.8927], ["H", 0.2693, 0.0805, 0.8846], ["H", 0.824, 0.5529, 0.9112], ["H", 0.7968, 0.7945, 0.8893]]}, "structure_after_r2scan": {"lattice_angstrom": [[11.0, 0.0, 0.0], [-5.5, 9.526, 0.0], [0.0, 0.0, 25.965]], "sites_fractional": [["Mo", 0.1463, 0.6754, 0.069], ["S", 0.8127, 0.3411, 0.0087], ["S", 0.8134, 0.3427, 0.1292], ["Mo", 0.3124, 0.0088, 0.0695], ["S", 0.9798, 0.6758, 0.0087], ["S", 0.9793, 0.6747, 0.1291], ["Mo", 0.1466, 0.1755, 0.0695], ["S", 0.8131, 0.8424, 0.0092], ["S", 0.8125, 0.8411, 0.1296], ["Mo", 0.3132, 0.5089, 0.0689], ["S", 0.9798, 0.1749, 0.0092], ["S", 0.9801, 0.1762, 0.1296], ["Mo", 0.4795, 0.8417, 0.0694], ["S", 0.1466, 0.5088, 0.0087], ["S", 0.1466, 0.509, 0.1291], ["Mo", 0.4799, 0.3424, 0.0691], ["S", 0.1459, 0.009, 0.0094], ["S", 0.1458, 0.0085, 0.1297], ["Mo", 0.6461, 0.6753, 0.0691], ["S", 0.3129, 0.3416, 0.0089], ["S", 0.3138, 0.3429, 0.1294], ["Mo", 0.8133, 0.0084, 0.0697], ["S", 0.4797, 0.6757, 0.0088], ["S", 0.4793, 0.675, 0.1293], ["Mo", 0.6468, 0.1752, 0.0693], ["S", 0.3134, 0.8434, 0.0095], ["S", 0.3123, 0.8415, 0.1294], ["Mo", 0.8128, 0.5084, 0.0687], ["S", 0.4797, 0.1754, 0.0093], ["S", 0.4798, 0.1754, 0.1291], ["Mo", 0.9795, 0.842, 0.0693], ["S", 0.646, 0.5088, 0.0087], ["S", 0.6468, 0.5088, 0.129], ["Mo", 0.9798, 0.3423, 0.069], ["S", 0.647, 0.008, 0.0096], ["S", 0.6463, 0.0082, 0.1297], ["Ti", 0.877, 0.0779, 0.3172], ["Ti", 0.3999, 0.1684, 0.7062], ["Ti", 0.4143, 0.9691, 0.8802], ["Ti", 0.1792, 0.3628, 0.7247], ["O", 0.2018, 0.6584, 0.5102], ["O", 0.2734, 0.7785, 0.6511], ["O", 0.3049, 0.4879, 0.8784], ["O", 0.1426, 0.957, 0.3972], ["Ti", 0.4925, 0.9291, 0.6495], ["Si", 0.9822, 0.3727, 0.585], ["Si", 0.8918, 0.3633, 0.7475], ["O", 0.1649, 0.1919, 0.4927], ["O", 0.5181, 0.4219, 0.8507], ["Ti", 0.2674, 0.6259, 0.8597], ["O", 0.5811, 0.3557, 0.347], ["O", 0.6104, 0.4906, 0.4469], ["O", 0.9591, 0.933, 0.4783], ["Ti", 0.0361, 0.6395, 0.5367], ["Ti", 0.1264, 0.8175, 0.6558], ["O", 0.298, 0.0722, 0.5381], ["O", 0.3622, 0.6767, 0.4214], ["O", 0.3091, 0.6869, 0.7925], ["O", 0.21, 0.1794, 0.845], ["Ti", 0.6032, 0.5426, 0.5118], ["O", 0.2495, 0.2432, 0.5907], ["O", 0.3618, 0.7854, 0.8962], ["O", 0.2027, 0.4807, 0.3347], ["O", 0.5623, 0.6791, 0.81], ["O", 0.4637, 0.2226, 0.6354], ["O", 0.9207, 0.4585, 0.554], ["Ti", 0.4605, 0.3951, 0.6269], ["O", 0.2856, 0.0119, 0.9008], ["O", 0.8178, 0.2, 0.7301], ["O", 0.406, 0.9668, 0.8101], ["O", 0.5561, 0.3071, 0.7388], ["Ti", 0.4782, 0.1724, 0.5637], ["O", 0.8602, 0.3675, 0.437], ["Ti", 0.6209, 0.7322, 0.2959], ["O", 0.3603, 0.3414, 0.3017], ["O", 0.9088, 0.9877, 0.3711], ["O", 0.8136, 0.1674, 0.2504], ["O", 0.5905, 0.0976, 0.8989], ["O", 0.1913, 0.0042, 0.6601], ["O", 0.9309, 0.7628, 0.692], ["Si", 0.4598, 0.2713, 0.3043], ["O", 0.5408, 0.2996, 0.2491], ["O", 0.151, 0.7976, 0.7355], ["O", 0.4299, 0.0147, 0.7025], ["O", 0.2761, 0.1012, 0.7602], ["Ti", 0.6783, 0.5189, 0.3812], ["O", 0.0793, 0.5386, 0.8721], ["O", 0.1965, 0.4388, 0.47], ["Ti", 0.5509, 0.813, 0.5358], ["O", 0.777, 0.7893, 0.6085], ["O", 0.0498, 0.1845, 0.2897], ["O", 0.2606, 0.8045, 0.3428], ["O", 0.6253, 0.4918, 0.6673], ["O", 0.7731, 0.7032, 0.8797], ["Si", 0.9344, 0.512, 0.8465], ["O", 0.7459, 0.915, 0.2848], ["O", 0.039, 0.0189, 0.5757], ["O", 0.1058, 0.5795, 0.4136], ["O", 0.959, 0.1955, 0.4489], ["O", 0.4669, 0.7767, 0.6019], ["O", 0.3391, 0.4424, 0.7744], ["O", 0.6646, 0.6557, 0.3499], ["Ti", 0.2995, 0.9716, 0.3693], ["Ti", 0.3424, 0.8575, 0.7552], ["Ti", 0.3051, 0.6657, 0.3532], ["O", 0.6814, 0.9806, 0.6582], ["O", 0.0602, 0.4298, 0.7402], ["O", 0.6213, 0.714, 0.7083], ["O", 0.956, 0.6304, 0.4754], ["Si", 0.1457, 0.097, 0.7902], ["Ti", 0.3082, 0.6076, 0.6301], ["O", 0.0952, 0.1943, 0.7607], ["Si", 0.2236, 0.5941, 0.4565], ["O", 0.6888, 0.0909, 0.4382], ["O", 0.0229, 0.2855, 0.5449], ["O", 0.7775, 0.6738, 0.526], ["Ti", 0.0457, 0.0413, 0.4175], ["O", 0.1713, 0.2226, 0.3895], ["O", 0.0719, 0.2647, 0.6651], ["Ti", 0.6543, 0.5939, 0.8286], ["O", 0.4267, 0.0253, 0.4211], ["Si", 0.5408, 0.0496, 0.4649], ["O", 0.3048, 0.2822, 0.684], ["Si", 0.086, 0.2848, 0.4892], ["O", 0.5101, 0.642, 0.5119], ["Si", 0.6858, 0.4569, 0.7195], ["Si", 0.1856, 0.124, 0.5456], ["O", 0.4747, 0.8265, 0.7227], ["Ti", 0.9828, 0.7647, 0.7625], ["Ti", 0.3383, 0.3742, 0.8385], ["Si", 0.8373, 0.216, 0.4192], ["O", 0.9321, 0.012, 0.6739], ["O", 0.3969, 0.5141, 0.6088], ["O", 0.7354, 0.58, 0.7651], ["Ti", 0.8507, 0.1352, 0.6707], ["O", 0.8645, 0.3779, 0.8081], ["O", 0.5076, 0.0405, 0.5974], ["O", 0.7379, 0.9254, 0.5331], ["O", 0.8093, 0.4774, 0.8875], ["O", 0.0202, 0.9315, 0.7914], ["O", 0.4588, 0.725, 0.3145], ["O", 0.851, 0.2012, 0.3582], ["O", 0.5302, 0.3839, 0.5588], ["O", 0.4871, 0.904, 0.4966], ["O", 0.1258, 0.5001, 0.6102], ["O", 0.9765, 0.6558, 0.8152], ["O", 0.8287, 0.445, 0.7132], ["O", 0.5682, 0.1757, 0.5046], ["Si", 0.9432, 0.5357, 0.4253], ["Ti", 0.1302, 0.1375, 0.6464], ["Ti", 0.8664, 0.8681, 0.538], ["O", 0.6039, 0.631, 0.2387], ["O", 0.3688, 0.1063, 0.3191], ["Ti", 0.1959, 0.3116, 0.3297], ["O", 0.8637, 0.5678, 0.3804], ["O", 0.053, 0.7572, 0.591], ["O", 0.315, 0.5551, 0.6964], ["O", 0.8603, 0.2605, 0.6222], ["Ti", 0.4679, 0.6638, 0.7463], ["Ti", 0.793, 0.8172, 0.6721], ["H", 0.7497, 0.0925, 0.2279], ["H", 0.8969, 0.2242, 0.2301], ["H", 0.4966, 0.232, 0.222], ["H", 0.5687, 0.5311, 0.2361], ["H", 0.6385, 0.1989, 0.8982], ["H", 0.2551, 0.0742, 0.886], ["H", 0.8187, 0.5555, 0.9077], ["H", 0.7836, 0.7913, 0.8911]]}, "definitions": "The barrier for holes is the channel's valence edge less the insulator's, and that for electrons is the insulator's conduction edge less the channel's. By our own rule, the glass's valence edge passes over one filled level for every 20 anions, which in oxides usually puts it 0.2 to 0.7 eV under the highest, and with nitrogen can put it further. Its conduction edge passes over up to as many empty levels that are spread over fewer than ten atoms.", "run_times": ["r²SCAN and HSE06 on the channel in our DFT code, 2 runs (3 to 12 atoms): 8 to 30 s each on 16 vCPUs (AMD EPYC, Intel Xeon).", "melt, quench and vibrations of the glass with PET-MAD, 6 runs (108 atoms): 1,566 to 6,342 s each on 4 vCPUs (AMD EPYC, Intel Xeon).", "r²SCAN relaxation of the glass in our DFT code, 6 runs (108 atoms): 240 to 844 s each on 16 vCPUs (AMD EPYC, Intel Xeon).", "levels of the glass in our DFT code, once with HSE06 and twice with dielectric-dependent PBE0, 6 runs (108 atoms): 323 to 597 s each on 16 vCPUs (AMD EPYC, Intel Xeon).", "melt and quench of the film with PET-MAD, 16 runs (132 atoms): 2,001 to 2,601 s each on 4 vCPUs (AMD EPYC).", "relaxation of the sheet on the film with PET-MAD and D3, 16 runs (168 atoms): 571 to 911 s each on 4 vCPUs (AMD EPYC).", "r²SCAN+rVV10 relaxation of the stack in our DFT code, 16 runs (168 atoms): 74 to 304 s each on 16 vCPUs (AMD EPYC, Intel Xeon)."]}